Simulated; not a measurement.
{"step": "Rh(EtCp)(CO)2* → Rh(CO)2* + (EtCp)*", "covered_by": "CO*, 12 in the cell, or 7.6 a nm²", "abbreviations": {"EtCp": "ethylcyclopentadienyl, C7H9"}, "face": "Rh(111)", "about": "Part of a network of reactions for the thermal atomic layer deposition of Rh on itself. The slab was cut from the crystal at rev-vdW-DF2's lattice (a = 3.811 Å), and is 6.6 Å thick, with its lowest 50% of atoms held. In rev-vdW-DF2's tests of this slab with Cl, CO and an adatom, a finer k-mesh than the energies' moved an energy of adsorption by up to 0.01 eV (0.6%), a wider cell (where the site was the same) by 0.04 eV (2.1%), and more held layers by 0.06 eV (3.0%), where the percentages are of those energies' mean size. The clean slab has no moment in rev-vdW-DF2, but r²SCAN+rVV10 has a magnetic state that is 3 meV an atom lower, which isn't used.", "method": "Plane-wave PAW DFT in our DFT code. rev-vdW-DF2 made the structures and vibrations, from starts that learned potentials proposed, and r²SCAN+rVV10, optB88-vdW and RPBE are single points on those structures. optB88-vdW is close kin to rev-vdW-DF2, so their agreement shows little. RPBE has no dispersion, so it binds large fragments too weakly, to the slab and to each other. A star marks what is adsorbed. Energies are electronic, with no zero-point energy unless they say so. PET-MAD ran with D3 dispersion. The slab is Rh100, with its lowest 50 atoms held, in a cell of 1.57 nm² by 27.5 Å, with a dipole correction. Its k-mesh is 2×2 shifted for structures and 3×3 for energies, which are extrapolated from a Gaussian smearing of 0.2 eV. Each energy had a search for lower electronic states. rev-vdW-DF2's also tested for a magnet, and the other methods have spin only where it found one. In a bond or a structure the slab's atoms are marked (s) and the layer's (l), and z is from the slab's highest atom under the layer alone. Atoms count as bonded within 1.22 times the sum of their covalent radii plus 0.1 Å, and hollows of different stacking aren't told apart. Wavenumbers are with the slab held still, so by the reduced mass the stretch of a bond to one of its atoms is too low, by up to about half where that atom is much the lighter. The layer is held still too, so the stretch of a heavy atom's bond to one of its light atoms can be several times too low. The layer's copies are spectators, and whatever the equation names is added to them. Every structure has that same count, which stay whole on the slab but are arranged anew, and its energy is taken against the layer alone, as its own search arranged it, which needn't be the lowest way. What is added can squeeze the spectators into the rest of a small cell, which can cost more than on a wide face at this coverage. Only a metal atom that is added, bare or in a complex, may bond to spectators, and not if one of its ligands is their like. Any other bond to one counts as another species, and so as another step. Whether such a layer would form, or last at a process's temperature, isn't tested here. Each reactant and product is at its lowest found, in a cell of its own with the whole layer. But Rh(EtCp)(CO)2* was sought by landing the free molecule, so a lower form may lie behind a barrier. A path may pass through such a form, and the values still count from the given one.", "the_layer_alone_in_rev-vdW-DF2": {"copies_by_their_bonds": {"C to 3 Rh": 9, "C to 1 Rh": 3}}, "search": "The learned potential PET-MAD began 64 scans, and refined the lowest. DFT tried 3 of its lowest paths, and a lower one may exist. Moves between sites, of the spectators too, are taken to be faster than the step.", "known_errors": ["Against 15 barriers of small molecules on Ru, Rh, Ir and NiAl, derived from measurements (three are those of functionals that match molecular beams, one of them RPBE), the mean absolute error was 0.41 eV (46% of the mean size) in rev-vdW-DF2, 0.50 (55%) in r²SCAN+rVV10, 0.35 (39%) in optB88-vdW and 0.16 (18%) in RPBE. On average rev-vdW-DF2 put the 7 from the gas 0.56 eV (77%) too low, the 5 splittings on the surface 0.29 eV (31%) too low and the 3 recombinations 0.28 eV (22%) too high. In rev-vdW-DF2, 29 differences between them of over 0.2 eV (0.87 on average) were 58% off, and 86% had the right sign. So rev-vdW-DF2 missed our pass mark (0.2 eV and 25%, with differences under 50% off and 85% right in sign). RPBE met it. Trends between faces are barely tested. No measured case had a halogen, a precursor or a large ligand, or was on Mo or a silicide.", "In all 26 whole reactions that were checked against tabulated enthalpies (of metal halides, carbonyls and RuO₄), all four methods put the way from the gaseous precursor to the film too far uphill, by a mean 1.6 to 1.9 eV a molecule (47% to 57% of the mean size). Their spread doesn't show this error, and how it's shared among the steps is unknown.", "That check is of clean faces. Among spectators only two values were checked, water's binding among O on Ru and CO's barrier to burning among O on Rh (with 0.44 of a layer, against the measured 0.5), and the mean absolute error was 0.18 eV (20% of the mean size) in rev-vdW-DF2, 0.33 (37%) in r²SCAN+rVV10, 0.18 (21%) in optB88-vdW and 0.27 (30%) in RPBE. These are too few for a pass.", "A lower arrangement may exist. A fragment that is no step's reactant has seldom had such a start.", "Of 161 random states and tops on covered faces, a search twice as long from another seed found one lower by over 0.1 eV for 29 (18%), by 1.12 eV at most, and only a higher one for 25. It found one for 1 of the 2 that had none.", "In 14 random cases with no spin in the narrower cells, VASP's r²SCAN+rVV10 gave the saddles' heights over their two ends within 0.008 eV of this program's on average (1.0% of their mean size), and 0.04 eV at worst."], "outcome": "On the lowest proposed path DFT couldn't converge this step's saddle, so the barrier is only an estimate, which may be too high or too low. The top is no stationary point: DFT relaxed it with its reacting coordinates held where PET-MAD's path was highest, and with springs on any other bond within the adsorbate that was about to part. Its distances from the slab were held too, as a first relaxation slid away from that point or was otherwise unsound. ", "top_above_the_reactants_eV": {"clean": {"rev-vdW-DF2": 0.33, "r²SCAN+rVV10": 0.23, "optB88-vdW": 0.37, "RPBE": 0.88}}, "top_above_the_free_molecule_eV": {"clean": {"rev-vdW-DF2": -3.04, "r²SCAN+rVV10": -3.66, "optB88-vdW": -3.05, "RPBE": -0.48}}, "in_rev-vdW-DF2": {"apart": {"Rh(EtCp)(CO)2*": "Rh to 3 Rh; C to 1 Rh (×2)"}, "at_the_top": {"bonds_to_the_slab_Å": {"Rh1–Rh(s)": [2.54, 2.69, 2.71], "C18–Rh(s)": [1.97], "C20–Rh(s)": [1.96]}, "own_bonds_Å": {"C2–C6": 1.55, "C6–C9": 1.48, "C9–C10": 1.44, "C10–C12": 1.39, "C12–C14": 1.47, "C9–C16": 1.45, "C14–C16": 1.38, "Rh1–C18": 1.99, "C18–O19": 1.18, "Rh1–C20": 1.97, "C20–O21": 1.18}, "bader_charge_e": 0.17, "bader_charges_e": {"Rh1": 0.32, "C2": 0.04, "C6": 0.06, "C9": -0.02, "C10": -0.05, "C12": -0.04, "C14": -0.04, "C16": -0.05, "C18": 0.86, "O19": -1.05, "C20": 0.86, "O21": -1.06}, "work_function_eV": {"the_layer_alone": 6.87, "with_it": 5.77}, "moment_of_the_cell_μB": 1.05, "wavenumbers_cm-1": "86i 47i 8i 35 51 59 71 84 90 94 108 133 157 207 210 217 307 354 380 386 392 425 440 480 498 551 573 640 711 732 782 817 860 886 924 944 970 1004 1039 1051 1143 1237 1240 1257 1267 1290 1355 1411 1434 1443 1452 1463 1818 1835 2929 2957 2987 3031 3032 3130 3133 3151 3161", "to_the_nearest_spectators_Å": ["H15–O(l) 2.57", "H11–O(l) 2.61", "H15–O(l) 2.69"]}}, "doubts": ["The barrier to getting through the layer from the gas has no estimate here, and may be what limits this step.", "Some of these results are doubtful; see the notes after them."], "notes_on_the_results": {"doubts": ["On PET-MAD 13 of 112 starts of Rh(EtCp)(CO)2* on the clean face broke up, so it may split as it lands. Its state is only the lowest that stayed whole.", "The top has a moment, but r²SCAN+rVV10 would make the whole slab a magnet. So that method ran without spin, and its energy includes rev-vdW-DF2's change with spin, of -0.12 eV."]}, "run_times": ["a search for a fragment's layers with the learned potential PET-MAD (162 atoms): 3,281 s on 16 vCPUs (AMD EPYC).", "anneals by molecular dynamics, and relaxations with a learned potential, and not DFT (124 atoms): 139 s on one shared H100.", "relaxations with a learned potential, and not DFT (124 atoms): 2 s on one shared H100.", "rev-vdW-DF2 relaxation of a slab in our DFT code, 4 runs (124 atoms): 182 to 451 s each on 16 vCPUs (AMD EPYC, Intel Xeon).", "rev-vdW-DF2 single point on a slab in our DFT code, with a search for lower electronic states, 4 runs (124 to 145 atoms): 125 to 2,929 s each on 16 vCPUs (AMD EPYC, Intel Xeon).", "a search for a fragment's poses with the learned potential PET-MAD (121 atoms): 2,122 s on 16 vCPUs (AMD EPYC).", "a search for a step's saddles with the learned potential PET-MAD, 2 runs (121 to 145 atoms): 4,442 to 5,563 s each on 16 vCPUs (AMD EPYC).", "a search for a fragment's poses among spectators with the learned potential PET-MAD (145 atoms): 2,283 s on 16 vCPUs (Intel Xeon).", "rev-vdW-DF2 search for a saddle and its ends in our DFT code, with the learned potential PET-MAD choosing the steps (145 atoms): 8,490 s on 16 vCPUs (AMD EPYC).", "r²SCAN+rVV10 single point on a slab in our DFT code, with a search for lower electronic states, 2 runs (124 to 145 atoms): 824 to 837 s each on 16 vCPUs (Intel Xeon).", "optB88-vdW single point on a slab in our DFT code, with a search for lower electronic states (124 atoms): 193 s on 16 vCPUs (AMD EPYC).", "RPBE single point on a slab in our DFT code, with a search for lower electronic states (124 atoms): 138 s on 16 vCPUs (Intel Xeon).", "rev-vdW-DF2 relaxation of a held top in our DFT code, with the learned potential PET-MAD choosing the steps (145 atoms): 528 s on 16 vCPUs (AMD EPYC).", "rev-vdW-DF2 single point on a slab in our DFT code, with a search for lower electronic states (145 atoms): 785 s on 32 vCPUs (AMD EPYC).", "optB88-vdW single point on a slab in our DFT code, with a search for lower electronic states (145 atoms): 741 s on 32 vCPUs (Intel Xeon).", "RPBE single point on a slab in our DFT code, with a search for lower electronic states (145 atoms): 560 s on 32 vCPUs (AMD EPYC).", "rev-vdW-DF2 force constants of an adsorbate by finite differences in our DFT code, 4 runs (145 atoms): 2,682 to 9,465 s each on 16 vCPUs (AMD EPYC, Intel Xeon)."]}